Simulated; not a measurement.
{"property": "core-level binding energies and their shifts (XPS)", "surface": "amorphous HfO₂ with 6.7 OH per nm²", "species": "SiMe3Cl (chlorotrimethylsilane), adsorbed whole. Its Cl is bonded to 1 Hf of the surface.", "structure_from": "r²SCAN+rVV10 in our DFT code relaxed it, after a search with a learned potential. It's the lowest structure found in which the adsorbate stays whole, and its reactions, which may lead lower, weren't searched for. In that functional it lies at -0.86 eV from the clean slab and the free adsorbate.", "series": ["Core levels after adsorption of trimethylsilyl compounds, Me3SiX, on amorphous HfO₂ with 6.7 OH per nm², changing the group X", "Core levels after adsorption of the methylchlorosilanes on amorphous HfO₂ with 6.7 OH per nm², changing the number of Cl", "Core levels after adsorption of SiMe3Cl on hydroxylated amorphous oxides, changing the oxide", "Core levels after adsorption of SiMe3Cl on hydroxylated HfO₂, changing its form and face", "Core levels after adsorption of SiMe3Cl on amorphous HfO₂, changing how the surface is ended"], "slab": "The slab was cut from a glass that the learned potential PET-MAD-S 1.6 quenched from the melt, and that r²SCAN+rVV10 relaxed to zero stress. Its lower part is held, and carries three split water molecules. That potential placed the water, and annealed the slab, and r²SCAN+rVV10 then chose among several forms. Here its cell has 63 O, 28 Hf, 23 H, Si, 3 C and Cl in all, on 1.19 nm², which makes 0.84 of the added species per nm². This is one patch of 1.2 nm² of one glass, whose sites differ from each other and from other patches'.", "definition": "A binding energy is the energy that takes one electron out of that atom's core shell, with the other electrons relaxed and the nuclei held, as in the main line of an X-ray photoelectron spectrum (XPS). It counts from the clean face's vacuum level, with the substrate's own lines held where they are on the clean face, as spectra are aligned in practice. A measured spectrum counts from the sample's Fermi level, and so lies several eV lower, so it's the distances between the lines here, the substrate's included, that compare with one. A shift is this line less the other, so that a positive one is a higher binding energy. Its initial-state part is the change in the depth of the shell's Kohn–Sham level without a hole, and its final-state part is the rest, which is negative where the hole is better screened. Satellites, multiplets and vibrations are left out.", "method": "Plane-wave PAW DFT in VASP 6.6.1, in r²SCAN, HSE06 and PBEsol, all on that one structure, with a cutoff of 450 eV, real-space projectors, Gaussian smearing of 0.05 eV, the Γ point, and the Coulomb kernel cut off across the vacuum. The PAW files are O, Hf_sv_GW, H, Si_GW, C and Cl_GW. Each energy is the difference of two self-consistent total energies, with and without the hole (ΔSCF). The hole is spherical and has no spin, and the rest of the core is frozen. The runs have no spin. The electron leaves the slab. Our own classical correction turns the thin slab, with a hole in every cell, into a thick solid with one hole. It treats the hole as a charge in a layered dielectric (after Komsa and Pasquarello, Phys. Rev. Lett. 110, 095505, 2013), whose permittivity is the slab's own answer to a field in r²SCAN. With a hole the bands' fillings are held, with few or no empty bands, so VASP's warnings of too few bands and of their order are expected. The energy is minimised until a step gains under 3 meV, or for at most 16 steps (twice, if those still gain over 30), in PBEsol from the ground state's orbitals, and then in each other functional from the last one's. That aims at the state which grows out of the ground state, though where the hole pulls an empty level down, electrons can drift into it. Charges are Bader's, from critic2, and count the hole's own. They're only a rough guide to a shift, since a hole makes its atom's basin swell, and the border between two atoms of one element moves easily. So a species' gain of Bader electrons overstates what the hole draws from the slab, most of all where its atom is bonded to the surface. A bond here is a distance within about 0.4 Å of the sum of two covalent radii.", "scale": "The calculation gives only differences, so each functional is made to match one measured line of each element, which no shift depends on: Si 2p3/2 at 107.1 eV in SiH4 gas (our estimate from the 107.3 eV that Ozaki et al., 2016 give for Si 2p, which we take for the doublet's centre); Cl 2p3/2 at 207.39 eV in HCl gas (as given by Beach, 1985); C 1s at 290.84 eV in CH4 gas (as given by Wang and Chong, 2025); Hf 4f7/2 at 14.2 eV from the Fermi level in hafnium (as given by the X-Ray Data Booklet), with HSE06 made to match r²SCAN on HfCl4 gas instead; O 1s at 539.9 eV in H2O gas (as given by Ozaki et al., 2016). ", "known_errors": "Our lab check was on OH, water and small molecules on oxides, half of them on TiO₂. r²SCAN missed 14 measured shifts between two lines of one element in one sample by 0.30 eV on average, or 11% of their mean size (HSE06 by 0.31 eV and PBEsol by 0.29 eV), and by 1.1 at most, and had the right sign in 14 of the 14 of 0.2 eV or more. It missed 4 distances between lines of unlike elements by 0.34 eV on average, or 0.16% (HSE06 by 0.26 eV and PBEsol by 0.53 eV), and by 0.5 at most. That met our own marks. It had no case like this one, with such a species on this sort of substrate, so these values' errors may be larger. A transition metal's own line in a compound is less sure: r²SCAN missed 6 measured shifts of Ti, Cr, Fe and Co between gases by 0.45 eV on average, or 18% (HSE06 by 0.30 eV). The scale of Hf is set in a metallic crystal, and carries over to other materials less well. On such scales r²SCAN's binding energies of gases were off from measurements by -0.1 to +0.1 eV for Sn, -1.2 to -0.3 eV for Ti, -1.1 to -0.3 eV for Cr, +0.3 to +0.4 eV for Fe and +0.2 to +0.9 eV for Co (at most 0.3%), and no other element was tested. A distance between such a line and another element's has that error too, and shifts between like compounds should be surer. On the molecules by which we chose the PAW files, r²SCAN's shifts differed on average from those of all-electron PySCF, whose whole core relaxes, by 0.18 eV for Si (7%; 6 molecules; 0.11 eV in the final-state part alone), 0.09 eV for Cl (3%; 7 molecules; 0.03 eV in the final-state part alone), 0.05 eV for C (1%; 10 molecules; 0.03 eV in the final-state part alone), 0.04 eV for Hf (2%; 3 molecules; 0.25 eV in the final-state part alone) and 0.03 eV for O (2%; 8 molecules; 0.05 eV in the final-state part alone). In tests on a few insulators and semiconductors, a line moved by 0.03 eV on average and 0.16 at most with the holes twice as far apart, at the same coverage (21 holes, in PBEsol); by 0.03 eV on average and 0.10 at most with a thicker slab (9 holes, in PBEsol); by 0.01 eV on average and 0.08 at most with a finer k-mesh (15 holes, in PBEsol); by 0.03 eV on average and 0.13 at most with a cutoff of 600 eV and exact projectors (9 holes, in r²SCAN). Between our thin slabs of one compound, the distance of the substrate's own lines from each other varies by up to about 0.4 eV (0.7 in SrTiO₃). No shift of a surface species from a free molecule was checked against measurements, and such a one also has the error of the face's vacuum level. The lines are for this coverage, and include the field of the species in the other cells. In three PBEsol tests outside metals, a quarter of the coverage moved a line by 0.14 to 0.37 eV, or 14 to 27% of the species' change to the vacuum level. A line also depends on its structure: bonds 0.02 Å shorter moved one molecule's Hf 4f by 0.22 eV.", "substrate": {"about": "Its own lines are of a hole on one atom near the clean slab's middle, which is only 6 Å under its outermost atoms, moved by their initial-state shifts to the mean of that element's atoms there.", "binding_energy_eV": {"Hf 4f7/2": {"r²SCAN": 20.53, "HSE06": 20.5, "PBEsol": 20.19}, "O 1s": {"r²SCAN": 534.35, "HSE06": 534.35, "PBEsol": 534.51}}, "standard_deviation_of_those_atoms'_levels_in_r²SCAN_eV": {"Hf": 0.2, "O": 0.3}, "electronic_permittivity_in_the_slab's_middle_in_r²SCAN": 4.3, "change_of_the_vacuum_level_from_the_clean_face's_in_r²SCAN_eV": -0.37}, "lines": [{"line": "Si 2p3/2", "atom": "Si1", "which_is": "Si in SiMe3Cl, bonded to 3 C and Cl", "atoms_like_it_with_itself": 1, "bond_lengths_ang": {"C": [1.85, 1.85, 1.86], "Cl": [2.12]}, "height_over_the_clean_face's_outermost_heavy_atom_ang": 0.4, "binding_energy_eV": {"r²SCAN": 106.22, "HSE06": 106.27, "PBEsol": 106.12}, "shifts": [{"from": "free SiMe3Cl's Si bonded to 3 C and Cl", "eV": {"r²SCAN": -0.7, "HSE06": -0.68, "PBEsol": -0.78}, "initial-state_part_in_r²SCAN_eV": 0.32, "final-state_part_in_r²SCAN_eV": -1.02}], "in_r²SCAN": {"bader_charge_without_and_with_the_hole_e": [2.8, 1.89], "species'_gain_of_bader_electrons_with_the_hole": 0.08, "correction_for_the_hole's_images_already_included_eV": 2.97}}, {"line": "Cl 2p3/2", "atom": "Cl2", "which_is": "Cl in SiMe3Cl, bonded to Si, and to Hf of the surface", "atoms_like_it_with_itself": 1, "bond_lengths_ang": {"Si": [2.12], "surface Hf": [3.07]}, "height_over_the_clean_face's_outermost_heavy_atom_ang": -1.0, "binding_energy_eV": {"r²SCAN": 204.66, "HSE06": 204.65, "PBEsol": 204.56}, "shifts": [{"from": "free SiMe3Cl's Cl bonded to Si", "eV": {"r²SCAN": -0.66, "HSE06": -0.65, "PBEsol": -0.76}, "initial-state_part_in_r²SCAN_eV": 0.68, "final-state_part_in_r²SCAN_eV": -1.34}], "in_r²SCAN": {"bader_charge_without_and_with_the_hole_e": [-0.78, -0.02], "species'_gain_of_bader_electrons_with_the_hole": 0.09, "correction_for_the_hole's_images_already_included_eV": 2.81}}, {"line": "C 1s", "atom": "C3", "which_is": "C in SiMe3Cl, bonded to 3 H and Si", "atoms_like_it_with_itself": 3, "bond_lengths_ang": {"H": [1.09, 1.09, 1.09], "Si": [1.85]}, "height_over_the_clean_face's_outermost_heavy_atom_ang": 0.5, "binding_energy_eV": {"r²SCAN": 289.2, "HSE06": 289.24, "PBEsol": 289.18}, "shifts": [{"from": "free SiMe3Cl's C bonded to 3 H and Si", "eV": {"r²SCAN": -0.95, "HSE06": -0.93, "PBEsol": -1.02}, "initial-state_part_in_r²SCAN_eV": 0.09, "final-state_part_in_r²SCAN_eV": -1.04}], "in_r²SCAN": {"bader_charge_without_and_with_the_hole_e": [-0.74, -1.42], "species'_gain_of_bader_electrons_with_the_hole": 0.06, "range_of_the_like_atoms'_initial-state_shifts_from_this_one_eV": [-0.04, 0.23], "correction_for_the_hole's_images_already_included_eV": 2.99}}, {"line": "Hf 4f7/2", "atom": "Hf4", "which_is": "surface Hf bonded to 6 O, and to Cl of the species", "atoms_like_it_with_itself": 1, "bond_lengths_ang": {"O": [1.97, 2.06, 2.08, 2.1, 2.19, 2.26], "species Cl": [3.07]}, "height_over_the_clean_face's_outermost_heavy_atom_ang": -3.3, "binding_energy_eV": {"r²SCAN": 20.79, "HSE06": 20.78, "PBEsol": 20.43}, "shifts": [{"from": "the substrate's own line", "eV": {"r²SCAN": 0.27, "HSE06": 0.29, "PBEsol": 0.24}, "initial-state_part_in_r²SCAN_eV": 0.21, "final-state_part_in_r²SCAN_eV": 0.06}], "in_r²SCAN": {"bader_charge_without_and_with_the_hole_e": [2.6, 2.74], "correction_for_the_hole's_images_already_included_eV": 2.46}}], "agreement_of_the_functionals": {"shifts_whose_sign_they_agree_on": 4, "shifts_whose_sign_they_disagree_on": 0, "their_mean_span": "0.08 eV, or 13% of the shifts' mean size"}, "clean_face's_top_atoms'_binding_energies_in_r²SCAN_eV": ["Hf bonded to 6 O, 3.3 Å deep: 20.79", "Hf bonded to 7 O, 3.3 Å deep: 20.74"], "structure": {"about": "In Å, with z along the outward normal. The atoms with lines are numbered, and the rest of the species and the slab's nearest atoms follow.", "cell_ang": [[11.045, 0.0, 0.0], [-0.301, 10.819, 0.0], [0.0, 0.0, 26.0]], "atoms": ["Si1 0.00 0.00 0.00", "Cl2 -0.95 1.26 -1.42", "C3 -0.97 -1.57 0.09", "Hf4 -1.91 -0.55 -3.70", "C -0.08 0.96 1.59", "H 0.41 0.39 2.39", "H 0.44 1.91 1.50", "H -1.11 1.15 1.90", "C 1.75 -0.27 -0.56", "H 2.27 -0.86 0.21", "H 1.75 -0.84 -1.49", "H 2.28 0.67 -0.71", "H -0.96 -2.14 -0.85", "H -0.54 -2.22 0.86", "H -2.02 -1.39 0.35", "O -2.84 -1.06 -5.36", "O -0.98 1.01 -4.67", "O 0.11 -1.01 -3.49", "O -3.35 -0.88 -2.21", "O -3.27 1.17 -3.78", "H -7.04 -0.78 -1.44", "O -1.59 -2.76 -4.03", "H -3.46 -1.81 -1.96", "O 2.50 -2.90 -3.01", "O -7.48 2.88 -1.62", "O -2.88 -3.89 -1.91", "O 2.78 0.52 -3.80", "H -8.14 3.46 -1.24", "O -6.42 -0.85 -2.18", "Hf 0.96 0.36 -4.89", "H -3.99 2.18 -0.68", "Hf -2.15 -2.82 -6.12", "Hf -4.90 0.62 -2.79", "Hf -7.28 -1.43 -4.13", "Hf -2.35 2.42 -5.27", "H -3.46 -4.41 -1.32", "Hf 0.62 -2.94 -4.13", "O 0.14 -0.54 -6.63", "O -2.99 1.11 -6.67"]}, "run_times": ["the ground state of a slab in VASP, in PBEsol and then r²SCAN and then HSE06, with its answer to a field (119 atoms): 1,486 s on 16 vCPUs (Intel Xeon).", "a core hole of a slab in VASP, in PBEsol and then r²SCAN and then HSE06, 4 runs (119 atoms): 1,086 to 1,557 s each on 16 vCPUs (AMD EPYC)."]}